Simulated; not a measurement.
{"formula": "CaGd2O4", "space_group": "Cmcm", "property": "band gap and magnetic moments under pressure", "method": {"name": "r²SCAN, from cells of slightly less and more volume with the shape and atoms relaxed, at 0 K", "program": "dft", "known_error": "In our tests of r²SCAN on nine mostly stiff crystals without moments, the gap's dE/d ln V was on average 1.0 eV from the measured one and its dE/dP 7 meV per GPa, though a soft crystal's error per GPa can be many times that, and those tests say nothing of a magnet's slopes."}, "notes": ["The remaining notes are on the crystal's structure and ground state.", "The gap in r²SCAN is typically 20 to 30% too narrow, by our tests.", "r²SCAN can choose the wrong magnetic order, or give one to a crystal that really has none."], "caution": "The crystal's structure or ground state is in some doubt; see the notes after the results.", "values": {"gap_slope_with_pressure_meV_per_GPa": -24.1, "gap_slope_with_log_volume_eV": 2.92, "least_direct_gap_slope_with_log_volume_eV": 3.38, "log_moment_slope_with_log_volume": 0.02, "hydrostatic_bulk_modulus_GPa": 122}, "structure": {"cell": {"a": 3.344, "b": 11.167, "c": 11.009}, "sites": [["Ca", "4c", 0, 0.1125, 0.25], ["Gd", "8f", 0, 0.368, 0.0753], ["O", "4a", 0, 0, 0], ["O", "4c", 0, 0.4711, 0.25], ["O", "8f", 0, 0.268, 0.6144]], "relaxed_in": "r²SCAN", "starting_structure": "a calculated one from the Materials Project"}, "ground_state": {"method": "r²SCAN", "program": "dft", "energy_above_hull_meV_per_atom": 92, "band_gap_eV": 3.4, "magnetic_order": "antiferromagnetic"}, "notes_on_the_results": {"notes": ["With 2% less and more volume (steps of 0.02 in ln V), and the shape and atoms relaxed, in the same magnetic order, the pressure changes by +2.55 and −2.31 GPa, which is a bulk modulus of 122 GPa. Each 1% of volume changes a by 0.32%, b by 0.25% and c by 0.42%.", "The r²SCAN gap changes by −59 meV when squeezed and by +58 meV when stretched, so dE/d ln V is 2.92 eV and dE/dP is −24.1 meV per GPa.", "The least direct gap changes by −68 meV when squeezed and by +67 meV when stretched, so its dE/d ln V is 3.38 eV and its dE/dP is −27.8 meV per GPa.", "The integral of the spin density's size, which is 2.02 μB per atom, changes by −0.04% when squeezed and by +0.04% when stretched, so d ln m/d ln V is 0.02.", "The remaining notes are on the crystal's structure and ground state.", "Another structure of this formula, one from the Materials Project in space group Pnma, lies 17 meV per atom below the crystal.", "In rougher runs, whose k-points may differ, another magnetic order lies only 1.5 meV per Gd above the one that is given, and has a gap in r²SCAN that is about 0.3 eV narrower."]}, "run_times": {"this_property": ["r²SCAN relaxation in a fixed cell, 6 runs (14 atoms, 192 k-points, spin-polarised): from 30 s (2 steps) to 55 s (5 steps) on 16 vCPUs (AMD EPYC), summing to 4.5 min.", "r²SCAN single point with band energies, 3 runs (14 atoms, 192 k-points, bands at 28 k-points, spin-polarised): 12 to 18 s each on 16 vCPUs (AMD EPYC), summing to 47 s.", "Together these used 84 vCPU-minutes."]}}